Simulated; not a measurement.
{"series": "Core levels after a step on hydroxylated monoclinic HfO₂(-111), with 2.3 terminal OH and 2.3 bridging OH per nm²: Zr(NMe₂)₄ loses one NMe₂ after another, the first as it arrives from the gas", "what_changes": "the number of ligands already lost", "about": "These values are gathered from the members' own records, and the series may have further members that aren't given here. A pair of members is compared in the methods that have both. The methods disagree on it if two put it in opposite orders, each by more than any stated margin, and it's otherwise too close to tell if one is within that margin. Signs are counted likewise. A percentage is null where the mean size is within the margin. Agreement between methods doesn't show that they're right.", "quantities": [{"quantity": "Zr 3d5/2 binding energy from the clean face's vacuum level, in eV", "methods_and_checks": ["Plane-wave PAW DFT in VASP 6.6.1, as the difference of total energies with and without a core hole, corrected on a surface for the hole's periodic images. Each functional takes the same structure, which r²SCAN+rVV10 in our DFT code relaxed, mostly from a learned potential's proposal. Each element's binding energies are tied to one measured line, so the functionals' agreement on their size shows little, and it's their changes between members that test them. The runs have a frozen core, and on our test molecules r²SCAN's 2p shifts of Al, Si, P and S were on average 6 to 7% larger than all-electron PySCF's, by up to 0.6 eV, and some metals' were off by as large a share or more. A small shift whose initial- and final-state parts nearly cancel can be off by a larger one. A member with unlike atoms of an element gives the sort that its note names. Unless the quantity names an element, that atom can be of another element from one member to the next, as the one that binds comes first. Outside metals each face has its own zero, its vacuum level, so a change of binding energy between faces includes that of their potentials, and spectra wouldn't show it as it stands. Members can differ in their site and coverage, and their own records have the known errors."], "members": [{"member": "0", "note": "3d5/2 of Zr in C6H18N3Zr, bonded to 3 N, and to 2 O of the surface; its sort is unchecked against measurements", "r²SCAN": 185.75, "HSE06": 185.76, "PBEsol": 185.45}, {"member": "1", "note": "3d5/2 of Zr in C4H12N2Zr, bonded to 2 N, and to 4 O of the surface; its own record has a doubt; its sort is unchecked against measurements", "r²SCAN": 185.55, "HSE06": 185.54, "PBEsol": 185.27}], "agreement": {"margin": 0.1, "all methods": {"on_each_member's_sign": {"agree": 2, "disagree": 0}, "on_each_pair's_order": {"agree": 1, "disagree": 0}}, "HSE06 against r²SCAN": {"on_each_member's_sign": {"agree": 2, "disagree": 0}, "on_each_pair's_order": {"agree": 1, "disagree": 0}, "mean_difference": 0.0, "mean_absolute_difference_as_percent_of_the_mean_size": 0.0, "mean_absolute_difference_in_changes_between_members_as_percent_of_their_mean_size": 10.0}, "PBEsol against r²SCAN": {"on_each_member's_sign": {"agree": 2, "disagree": 0}, "on_each_pair's_order": {"agree": 1, "disagree": 0}, "mean_difference": -0.29, "mean_absolute_difference_as_percent_of_the_mean_size": 0.2, "mean_absolute_difference_in_changes_between_members_as_percent_of_their_mean_size": 10.0}}}, {"quantity": "N 1s binding energy from the clean face's vacuum level, in eV", "methods_and_checks": ["Plane-wave PAW DFT in VASP 6.6.1, as the difference of total energies with and without a core hole, corrected on a surface for the hole's periodic images. Each functional takes the same structure, which r²SCAN+rVV10 in our DFT code relaxed, mostly from a learned potential's proposal. Each element's binding energies are tied to one measured line, so the functionals' agreement on their size shows little, and it's their changes between members that test them. The runs have a frozen core, and on our test molecules r²SCAN's 2p shifts of Al, Si, P and S were on average 6 to 7% larger than all-electron PySCF's, by up to 0.6 eV, and some metals' were off by as large a share or more. A small shift whose initial- and final-state parts nearly cancel can be off by a larger one. A member with unlike atoms of an element gives the sort that its note names. Unless the quantity names an element, that atom can be of another element from one member to the next, as the one that binds comes first. Outside metals each face has its own zero, its vacuum level, so a change of binding energy between faces includes that of their potentials, and spectra wouldn't show it as it stands. Members can differ in their site and coverage, and their own records have the known errors."], "members": [{"member": "0", "note": "1s of N in C6H18N3Zr, bonded to 2 C and Zr, and to Hf of the surface; its sort is unchecked against measurements", "r²SCAN": 403.03, "HSE06": 403.13, "PBEsol": 403.18}, {"member": "1", "note": "1s of N in C4H12N2Zr, bonded to 2 C and Zr, and to Hf of the surface; its own record has a doubt; its sort is unchecked against measurements", "r²SCAN": 402.98, "HSE06": 403.08, "PBEsol": 403.15}], "agreement": {"margin": 0.1, "all methods": {"on_each_member's_sign": {"agree": 2, "disagree": 0}, "on_each_pair's_order": {"agree": 0, "disagree": 0, "too_close_to_tell": 1}}, "HSE06 against r²SCAN": {"on_each_member's_sign": {"agree": 2, "disagree": 0}, "on_each_pair's_order": {"agree": 0, "disagree": 0, "too_close_to_tell": 1}, "mean_difference": 0.1, "mean_absolute_difference_as_percent_of_the_mean_size": 0.0, "mean_absolute_difference_in_changes_between_members_as_percent_of_their_mean_size": null}, "PBEsol against r²SCAN": {"on_each_member's_sign": {"agree": 2, "disagree": 0}, "on_each_pair's_order": {"agree": 0, "disagree": 0, "too_close_to_tell": 1}, "mean_difference": 0.16, "mean_absolute_difference_as_percent_of_the_mean_size": 0.0, "mean_absolute_difference_in_changes_between_members_as_percent_of_their_mean_size": null}}}, {"quantity": "C 1s binding energy from the clean face's vacuum level, in eV", "methods_and_checks": ["Plane-wave PAW DFT in VASP 6.6.1, as the difference of total energies with and without a core hole, corrected on a surface for the hole's periodic images. Each functional takes the same structure, which r²SCAN+rVV10 in our DFT code relaxed, mostly from a learned potential's proposal. Each element's binding energies are tied to one measured line, so the functionals' agreement on their size shows little, and it's their changes between members that test them. The runs have a frozen core, and on our test molecules r²SCAN's 2p shifts of Al, Si, P and S were on average 6 to 7% larger than all-electron PySCF's, by up to 0.6 eV, and some metals' were off by as large a share or more. A small shift whose initial- and final-state parts nearly cancel can be off by a larger one. A member with unlike atoms of an element gives the sort that its note names. Unless the quantity names an element, that atom can be of another element from one member to the next, as the one that binds comes first. Outside metals each face has its own zero, its vacuum level, so a change of binding energy between faces includes that of their potentials, and spectra wouldn't show it as it stands. Members can differ in their site and coverage, and their own records have the known errors."], "members": [{"member": "0", "note": "1s of C in C6H18N3Zr, bonded to 3 H and N; its sort is unchecked against measurements", "r²SCAN": 290.71, "HSE06": 290.74, "PBEsol": 290.68}, {"member": "1", "note": "1s of C in C4H12N2Zr, bonded to 3 H and N; its own record has a doubt; its sort is unchecked against measurements", "r²SCAN": 290.49, "HSE06": 290.52, "PBEsol": 290.45}], "agreement": {"margin": 0.1, "all methods": {"on_each_member's_sign": {"agree": 2, "disagree": 0}, "on_each_pair's_order": {"agree": 1, "disagree": 0}}, "HSE06 against r²SCAN": {"on_each_member's_sign": {"agree": 2, "disagree": 0}, "on_each_pair's_order": {"agree": 1, "disagree": 0}, "mean_difference": 0.03, "mean_absolute_difference_as_percent_of_the_mean_size": 0.0, "mean_absolute_difference_in_changes_between_members_as_percent_of_their_mean_size": 0.0}, "PBEsol against r²SCAN": {"on_each_member's_sign": {"agree": 2, "disagree": 0}, "on_each_pair's_order": {"agree": 1, "disagree": 0}, "mean_difference": -0.035, "mean_absolute_difference_as_percent_of_the_mean_size": 0.0, "mean_absolute_difference_in_changes_between_members_as_percent_of_their_mean_size": 4.5}}}, {"quantity": "shift from the substrate's own line, of a surface atom that the species has changed, in eV", "methods_and_checks": ["Plane-wave PAW DFT in VASP 6.6.1, as the difference of total energies with and without a core hole, corrected on a surface for the hole's periodic images. Each functional takes the same structure, which r²SCAN+rVV10 in our DFT code relaxed, mostly from a learned potential's proposal. Each element's binding energies are tied to one measured line, so the functionals' agreement on their size shows little, and it's their changes between members that test them. The runs have a frozen core, and on our test molecules r²SCAN's 2p shifts of Al, Si, P and S were on average 6 to 7% larger than all-electron PySCF's, by up to 0.6 eV, and some metals' were off by as large a share or more. A small shift whose initial- and final-state parts nearly cancel can be off by a larger one. A member with unlike atoms of an element gives the sort that its note names. Unless the quantity names an element, that atom can be of another element from one member to the next, as the one that binds comes first. Outside metals each face has its own zero, its vacuum level, so a change of binding energy between faces includes that of their potentials, and spectra wouldn't show it as it stands. Members can differ in their site and coverage, and their own records have the known errors."], "members": [{"member": "0", "note": "4f7/2 of surface Hf bonded to 6 O, and to N of the species; its sort is unchecked against measurements", "r²SCAN": -0.04, "HSE06": -0.01, "PBEsol": -0.06}, {"member": "1", "note": "1s of surface O bonded to Hf, and to Zr of the species; its own record has a doubt; its sort is unchecked against measurements", "r²SCAN": -1.17, "HSE06": -1.2, "PBEsol": -1.14}], "agreement": {"margin": 0.1, "all methods": {"on_each_member's_sign": {"agree": 1, "disagree": 0, "too_close_to_tell": 1}, "on_each_pair's_order": {"agree": 1, "disagree": 0}}, "HSE06 against r²SCAN": {"on_each_member's_sign": {"agree": 1, "disagree": 0, "too_close_to_tell": 1}, "on_each_pair's_order": {"agree": 1, "disagree": 0}, "mean_difference": 0.0, "mean_absolute_difference_as_percent_of_the_mean_size": 5.0, "mean_absolute_difference_in_changes_between_members_as_percent_of_their_mean_size": 5.3}, "PBEsol against r²SCAN": {"on_each_member's_sign": {"agree": 1, "disagree": 0, "too_close_to_tell": 1}, "on_each_pair's_order": {"agree": 1, "disagree": 0}, "mean_difference": 0.005, "mean_absolute_difference_as_percent_of_the_mean_size": 4.1, "mean_absolute_difference_in_changes_between_members_as_percent_of_their_mean_size": 4.4}}}]}